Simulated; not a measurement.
{"material": "amorphous SiO₂/largely crystalline HfO₂ with an oxide layer of 50% Ta and 50% Zr, at 10.9×10¹⁴ cations/cm²", "family": "thinner and thicker dipole layers between amorphous silica and largely crystalline hafnia", "design": {"dopant": "Ta", "codopant": "Zr", "share": 50, "cations": 12}, "added_cations_1e14_per_cm2": {"Ta": 5.44, "Zr": 5.44}, "method": "Learned potentials made this structure. NEP89 quenched the two films, and PET-MAD relaxed them, and then, with every mass set to 25 u, melted the middle of the stack at 5000 K, held it at 3200 K for 4.5 ps, cooled it to 1400 K in 9 ps and then to 100 K, and relaxed it. r²SCAN at 500 eV (PAW, Γ point, dipole correction) then relaxed it for up to 12 steps, towards 0.12 eV/Å. Atoms tagged 0 stayed where the potentials put them, and those tagged 2 moved as one body. The undoped stacks' and crystalline oxides' values were calculated beforehand in the DFT code, with the same PAW files. A threshold shift is the vacuum step of a blank, which is the same stack with a layer of HfO₂, less this stack's. The blank's layer has as many cations as this one. What HSE06 adds to the blank is taken from a blank with eight. No cell was tested for whether bonds still join the silica to the hafnia.", "check_against_measurements": "At this dose the method failed its check. With La, Al and Y, mean shifts from the blank were 0.37 V off, where predicting no shift gives 0.29, though the three came out in the measured order. From the stack with no layer, which wasn't the check's zero, they were 0.20 V off. The measured values were interpolated or scaled from other doses, and the other elements and quantities are unchecked at this one. Measured with Ta alone, in other stacks: about +0.1 V from a cap of unknown dose (Sato et al., VLSI Symposium 2008). No measured shift was compared for Zr.", "limits": "There is no silicon channel, gate metal or fixed charge, and the layer was put at the interface by hand. The potentials have no explicit long-range electrostatics. PET-MAD's energies favour large dipoles more than r²SCAN's do, so it probably exaggerates differences between layers. The slab's free faces can set its gap. The melt's height is fixed by an assumed volume for each oxide, which the added thickness mostly repeats.", "note": "This is one small glass. Its step scatters from glass to glass by 0.6 to 1.2 V, depending on the layer, so only the mean of many is a prediction. A state's shares are as the DFT code divides it among the atoms, and another division would give other shares.", "zero_of_the_shifts": "The blank only adds HfO₂ to HfO₂, which should shift nothing, yet its vacuum step lies 0.41 ± 0.05 V from that of the stack with no layer, for an unknown cause. So the zero of these shifts is unsure by about that much, and those from the blank were mostly more negative than the measured ones. This layer's mean shift is negative from the blank and positive from the stack with no layer, so the calculation doesn't show which way it moves a threshold.", "threshold_shift_of_all_cells_V": {"mean": -0.177, "standard_error": 0.065, "cells": 128, "mean_from_the_stack_with_no_layer": 0.232}, "r2SCAN": {"vacuum_step_hafnia_less_silica_eV": -2.15, "slab_gap_eV": 3.71, "highest_filled_state_shares": {"O": 0.95, "Si": 0.02, "Hf": 0.0, "Zr": 0.02, "Ta": 0.01}, "lowest_empty_state_shares": {"O": 0.36, "Si": 0.0, "Hf": 0.14, "Zr": 0.05, "Ta": 0.45}, "threshold_shift_V": 0.436, "largest_force_left_eV_per_angstrom": 0.113, "dopants": {"Ta": {"effective_coordination_number": 4.96, "oxygen_bond_angstrom": 1.944, "share_of_its_oxygens_on_Si": 0.27, "share_of_its_oxygens_on_Hf": 0.5}, "Zr": {"effective_coordination_number": 5.92, "oxygen_bond_angstrom": 2.121, "share_of_its_oxygens_on_Si": 0.42, "share_of_its_oxygens_on_Hf": 0.48}}, "Si_O_Si_bridges": 38, "oxygens_on_one_Si": 21, "O_O_bonds": 0}, "structure_from_the_learned_potentials": {"cell_angstrom": [10.5, 10.5, 31.0], "elements": "O Si Si O O Si Si O O Si O O O O O O Si Si O O O O O Si O O O O O Si O O Si Si Si O O O O O Si O Si O O Si O Si O O O O O O Si Si Si O Si O Si O O O O O Si Si Si O O O O O O O Hf O O Hf Hf O Hf O Hf O O Hf O O O Hf O O Hf O Hf O O Hf O O O O Hf O O O Hf Hf O O O Hf O Hf O Hf O O O Hf O Hf O Hf O O O Hf O O Hf O O Hf O Hf O O O Hf O O O Zr Ta O O O O O O Ta O O Zr O O Ta O O O Ta O Ta O O O O Zr O Ta O O Zr O O Zr O O Zr O", "tags": "011101101001001000001100111100000101100011010011010001100011010011011000122121121211212112122221111211222212211222212111211221121211122122112122111111111111111111111111111111111111111", "positions_angstrom": [[3.617, 1.126, 7.511], [0.063, 4.173, 11.452], [5.599, 2.589, 11.919], [6.871, 1.767, 12.455], [2.63, 7.328, 5.684], [6.299, 8.114, 12.637], [1.427, 1.502, 10.651], [6.095, 4.151, 5.921], [1.633, 4.555, 15.057], [1.507, 3.139, 6.307], [9.418, 0.23, 6.138], [1.93, 8.274, 10.122], [2.141, 4.634, 6.068], [0.182, 6.115, 6.13], [5.938, 2.994, 10.376], [10.441, 2.784, 5.975], [6.279, 2.517, 6.112], [1.749, 6.162, 6.46], [7.219, 9.412, 6.99], [8.988, 1.961, 8.061], [0.444, 1.132, 9.478], [10.236, 4.461, 12.998], [2.459, 2.173, 5.41], [8.832, 9.543, 7.091], [4.196, 2.585, 21.551], [4.245, 9.17, 10.777], [7.541, 9.118, 12.228], [0.605, 5.588, 10.784], [9.32, 8.074, 6.694], [2.61, 7.685, 8.78], [4.846, 8.746, 6.451], [6.202, 2.205, 7.71], [6.778, 5.261, 6.912], [5.041, 4.24, 14.482], [9.443, 6.507, 7.066], [8.785, 0.838, 10.836], [5.292, 3.878, 12.91], [1.699, 2.822, 7.902], [9.465, 6.393, 8.698], [7.808, 2.2, 5.66], [8.248, 9.885, 17.057], [5.695, 7.219, 11.409], [3.26, 8.761, 6.228], [9.251, 4.174, 10.442], [5.09, 1.649, 5.395], [9.194, 1.832, 6.436], [2.876, 1.718, 10.011], [1.319, 8.959, 11.444], [9.324, 9.931, 8.589], [8.669, 6.592, 11.317], [3.969, 6.852, 9.094], [2.619, 8.9, 7.705], [6.53, 4.688, 8.412], [10.311, 8.548, 11.45], [5.787, 1.148, 18.063], [3.077, 2.262, 8.538], [6.088, 8.315, 7.357], [6.265, 6.781, 6.867], [9.533, 5.823, 10.202], [0.965, 2.817, 11.447], [3.602, 1.123, 5.88], [1.677, 0.131, 11.513], [8.343, 5.433, 6.567], [1.749, 6.509, 8.068], [4.382, 1.527, 12.077], [6.468, 4.503, 15.243], [5.746, 3.326, 8.788], [9.366, 0.893, 9.295], [4.943, 7.851, 10.102], [5.972, 8.356, 8.99], [3.092, 10.142, 5.377], [4.138, 3.494, 8.638], [8.824, 4.387, 18.568], [0.286, 7.797, 23.599], [0.335, 9.548, 25.554], [3.187, 5.499, 17.626], [1.701, 9.546, 24.079], [6.656, 5.807, 17.682], [6.898, 0.874, 19.715], [6.95, 2.539, 24.098], [2.755, 9.138, 20.065], [5.539, 0.794, 23.609], [8.027, 9.765, 20.36], [6.768, 4.25, 19.993], [9.542, 4.29, 25.19], [6.865, 7.991, 19.969], [8.394, 9.544, 25.619], [0.554, 4.235, 21.45], [1.274, 4.743, 19.56], [8.061, 4.289, 23.811], [6.384, 6.102, 21.851], [6.95, 6.04, 24.097], [3.137, 9.544, 25.614], [8.396, 6.044, 25.619], [1.701, 2.545, 24.076], [6.732, 9.636, 21.97], [5.476, 7.947, 21.52], [4.065, 5.033, 20.186], [9.085, 7.02, 18.474], [6.953, 9.541, 24.093], [1.588, 9.431, 21.927], [9.969, 2.13, 18.768], [5.58, 2.54, 25.57], [5.534, 4.289, 23.611], [1.7, 6.046, 24.079], [2.816, 7.796, 23.795], [1.27, 0.05, 19.558], [8.064, 7.791, 23.806], [9.54, 7.792, 25.189], [5.405, 4.173, 21.474], [5.363, 8.388, 15.952], [5.536, 7.785, 23.61], [8.394, 2.539, 25.623], [9.542, 0.793, 25.188], [5.581, 6.038, 25.57], [2.854, 1.706, 15.726], [0.284, 4.295, 23.598], [5.307, 1.041, 21.233], [6.727, 2.514, 17.775], [9.645, 9.187, 21.411], [0.337, 2.545, 25.555], [0.281, 3.828, 17.905], [6.76, 2.514, 21.869], [4.283, 4.293, 25.191], [5.579, 9.542, 25.56], [7.664, 4.098, 16.864], [1.39, 6.039, 22.029], [2.818, 0.794, 23.793], [9.263, 3.733, 21.173], [4.283, 7.792, 25.191], [3.649, 7.354, 20.959], [9.317, 6.441, 21.091], [0.424, 0.613, 21.414], [2.814, 4.298, 23.795], [0.336, 6.044, 25.556], [0.091, 3.202, 14.448], [0.289, 0.799, 23.597], [4.284, 0.792, 25.19], [4.306, 9.754, 21.182], [1.295, 2.425, 21.858], [8.067, 0.792, 23.803], [0.332, 0.474, 17.686], [3.138, 2.545, 25.606], [3.137, 6.047, 25.611], [9.256, 0.451, 16.38], [0.9, 9.132, 14.854], [2.843, 6.184, 19.414], [10.165, 7.47, 14.642], [1.254, 7.58, 19.974], [0.653, 5.801, 17.054], [9.283, 1.912, 13.582], [5.184, 9.052, 13.357], [2.068, 8.785, 12.911], [0.177, 7.576, 21.528], [9.721, 9.794, 13.616], [7.021, 0.145, 14.489], [9.118, 7.813, 12.874], [8.949, 9.862, 18.553], [3.803, 0.214, 14.503], [8.32, 0.592, 12.779], [1.699, 0.016, 16.215], [4.748, 0.981, 16.677], [1.559, 1.92, 14.276], [9.787, 7.104, 16.754], [8.472, 5.908, 15.934], [2.628, 5.874, 15.842], [9.548, 3.48, 16.201], [8.038, 8.4, 16.397], [6.686, 10.393, 17.27], [1.491, 2.346, 17.201], [6.582, 6.783, 15.817], [3.303, 7.916, 18.603], [5.471, 10.142, 15.342], [4.124, 3.167, 15.213], [4.616, 1.066, 19.194], [8.169, 2.658, 19.94], [9.057, 1.016, 20.987], [2.219, 7.599, 15.415], [7.686, 6.073, 19.596], [0.185, 8.785, 16.874], [7.058, 7.188, 13.759], [3.745, 10.217, 12.423], [4.361, 5.731, 14.876]]}, "structure_after_r2SCAN": {"cell_angstrom": [10.5, 10.5, 31.0], "elements": "O Si Si O O Si Si O O Si O O O O O O Si Si O O O O O Si O O O O O Si O O Si Si Si O O O O O Si O Si O O Si O Si O O O O O O Si Si Si O Si O Si O O O O O Si Si Si O O O O O O O Hf O O Hf Hf O Hf O Hf O O Hf O O O Hf O O Hf O Hf O O Hf O O O O Hf O O O Hf Hf O O O Hf O Hf O Hf O O O Hf O Hf O Hf O O O Hf O O Hf O O Hf O Hf O O O Hf O O O Zr Ta O O O O O O Ta O O Zr O O Ta O O O Ta O Ta O O O O Zr O Ta O O Zr O O Zr O O Zr O", "tags": "011101101001001000001100111100000101100011010011010001100011010011011000122121121211212112122221111211222212211222212111211221121211122122112122111111111111111111111111111111111111111", "positions_angstrom": [[3.617, 1.126, 7.511], [0.027, 4.065, 11.408], [5.672, 2.391, 11.839], [6.931, 1.602, 12.464], [2.63, 7.328, 5.684], [6.347, 7.876, 12.528], [1.435, 1.444, 10.662], [6.095, 4.151, 5.921], [1.809, 4.327, 14.598], [1.507, 3.139, 6.307], [9.418, 0.23, 6.138], [1.934, 8.25, 10.101], [2.141, 4.634, 6.068], [0.182, 6.115, 6.13], [6.003, 2.855, 10.321], [10.441, 2.784, 5.975], [6.279, 2.517, 6.112], [1.749, 6.162, 6.46], [7.219, 9.412, 6.99], [8.988, 1.961, 8.061], [0.419, 1.168, 9.501], [10.064, 4.272, 12.925], [2.459, 2.173, 5.41], [8.832, 9.543, 7.091], [4.365, 2.059, 21.338], [4.277, 9.053, 10.766], [7.567, 8.891, 12.104], [0.577, 5.505, 10.807], [9.32, 8.074, 6.694], [2.61, 7.685, 8.78], [4.846, 8.746, 6.451], [6.202, 2.205, 7.71], [6.778, 5.261, 6.912], [5.142, 3.953, 14.349], [9.443, 6.507, 7.066], [8.756, 0.723, 10.791], [5.308, 3.696, 12.764], [1.699, 2.822, 7.902], [9.465, 6.393, 8.698], [7.808, 2.2, 5.66], [8.407, 9.469, 16.793], [5.708, 7.016, 11.306], [3.26, 8.761, 6.228], [9.317, 4.031, 10.285], [5.09, 1.649, 5.395], [9.194, 1.832, 6.436], [2.867, 1.704, 10.01], [1.246, 8.888, 11.385], [9.324, 9.931, 8.589], [8.601, 6.384, 11.234], [3.969, 6.852, 9.094], [2.619, 8.9, 7.705], [6.53, 4.688, 8.412], [10.265, 8.39, 11.31], [6.002, 0.74, 17.848], [3.077, 2.262, 8.538], [6.088, 8.315, 7.357], [6.265, 6.781, 6.867], [9.533, 5.698, 10.132], [0.986, 2.734, 11.539], [3.602, 1.123, 5.88], [1.651, 0.041, 11.471], [8.343, 5.433, 6.567], [1.749, 6.509, 8.068], [4.468, 1.315, 11.986], [6.611, 4.096, 15.042], [5.746, 3.326, 8.788], [9.356, 0.888, 9.275], [4.969, 7.761, 10.068], [5.972, 8.356, 8.99], [3.092, 10.142, 5.377], [4.138, 3.494, 8.638], [8.991, 3.93, 18.308], [0.467, 7.237, 23.274], [0.515, 8.988, 25.229], [3.32, 4.984, 17.345], [1.881, 8.986, 23.754], [6.82, 5.347, 17.471], [7.054, 0.353, 19.423], [7.13, 1.98, 23.773], [2.914, 8.599, 19.744], [5.719, 0.235, 23.284], [8.194, 9.239, 20.068], [6.924, 3.724, 19.702], [9.722, 3.731, 24.865], [7.019, 7.484, 19.668], [8.574, 8.984, 25.295], [0.724, 3.684, 21.15], [1.434, 4.266, 19.292], [8.241, 3.73, 23.486], [6.557, 5.571, 21.524], [7.13, 5.481, 23.772], [3.317, 8.985, 25.289], [8.576, 5.484, 25.294], [1.881, 1.986, 23.752], [6.898, 9.098, 21.668], [5.64, 7.426, 21.195], [4.204, 4.481, 19.902], [9.242, 6.558, 18.228], [7.133, 8.982, 23.768], [1.76, 8.872, 21.616], [10.148, 1.692, 18.528], [5.76, 1.98, 25.245], [5.714, 3.729, 23.286], [1.88, 5.487, 23.754], [2.996, 7.237, 23.47], [1.442, -0.46, 19.281], [8.244, 7.232, 23.481], [9.72, 7.233, 24.864], [5.562, 3.644, 21.16], [5.503, 7.998, 15.834], [5.716, 7.226, 23.286], [8.575, 1.98, 25.298], [9.722, 0.233, 24.863], [5.761, 5.478, 25.245], [3.019, 1.37, 15.579], [0.464, 3.735, 23.273], [5.465, 0.524, 20.949], [7.005, 2.056, 17.554], [9.821, 8.653, 21.091], [0.517, 1.986, 25.23], [0.439, 3.418, 17.659], [6.941, 1.974, 21.555], [4.463, 3.734, 24.867], [5.759, 8.982, 25.236], [7.865, 3.677, 16.584], [1.575, 5.494, 21.715], [2.998, 0.234, 23.468], [9.429, 3.221, 20.884], [4.463, 7.233, 24.867], [3.822, 6.835, 20.633], [9.493, 5.905, 20.814], [0.576, 0.067, 21.108], [2.994, 3.738, 23.471], [0.516, 5.484, 25.231], [0.278, 2.908, 14.165], [0.469, 0.24, 23.273], [4.464, 0.233, 24.865], [4.49, 9.225, 20.826], [1.457, 1.872, 21.54], [8.247, 0.232, 23.478], [0.482, 0.058, 17.476], [3.318, 1.985, 25.281], [3.318, 5.487, 25.286], [9.434, 0.026, 16.132], [0.954, 8.836, 14.698], [3.006, 5.65, 19.11], [10.276, 7.136, 14.452], [1.418, 7.036, 19.653], [0.831, 5.38, 16.765], [9.436, 1.587, 13.45], [5.23, 8.788, 13.272], [2.038, 8.646, 12.814], [0.359, 7.036, 21.218], [9.757, 9.49, 13.516], [7.148, -0.18, 14.352], [9.148, 7.557, 12.765], [9.106, 9.423, 18.287], [3.924, -0.111, 14.414], [8.349, 0.346, 12.684], [1.855, -0.349, 16.041], [4.947, 0.649, 16.478], [1.76, 1.59, 14.102], [9.939, 6.692, 16.512], [8.604, 5.504, 15.711], [2.728, 5.55, 15.591], [9.768, 3.1, 15.931], [8.2, 7.985, 16.156], [6.846, 9.963, 17.031], [1.675, 1.979, 17.02], [6.684, 6.383, 15.639], [3.459, 7.403, 18.283], [5.608, 9.746, 15.188], [4.207, 2.904, 15.088], [4.799, 0.719, 18.955], [8.329, 2.149, 19.65], [9.216, 0.482, 20.693], [2.333, 7.272, 15.188], [7.848, 5.562, 19.335], [0.344, 8.368, 16.707], [7.121, 6.924, 13.617], [3.748, 10.053, 12.378], [4.57, 5.468, 14.764]]}, "run_times": ["melt and quench of 2 cells with the learned potential PET-MAD, 64 runs (183 atoms): 2,191 to 5,471 s each on 4 vCPUs (AMD EPYC, Intel Xeon).", "r²SCAN relaxation, 128 runs (183 atoms): 156 to 1,100 s each on 16 vCPUs (AMD EPYC, Intel Xeon).", "HSE06 single point, 4 runs (183 atoms): 549 to 808 s each on 16 vCPUs (AMD EPYC)."]}